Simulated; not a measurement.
{"formula": "Au4Ge", "space_group": "P4/nbm", "property": "band gap", "method": {"name": "HSE06, without phonons or spin–orbit coupling", "program": "dft", "known_error": "In our tests HSE06 closed several narrow gaps, of up to 0.3 eV, and an optical one of 0.75 eV. A zero can also be false where the real crystal has a lower symmetry."}, "values": {"band_gap_eV": 0.0, "band_gap_with_spin_orbit_eV": null}, "structure": {"origin_choice": 2, "cell": {"a": 5.595, "c": 5.957}, "sites": [["Au", "8m", 0.0764, 0.9236, 0.2833], ["Ge", "2a", 0.25, 0.25, 0]], "relaxed_in": "r²SCAN", "starting_structure": "a calculated one from the Alexandria database"}, "ground_state": {"method": "r²SCAN", "program": "dft", "energy_above_hull_meV_per_atom": 84, "band_gap_eV": 0.0, "band_gap_with_spin_orbit_eV": 0.0, "magnetic_order": "none"}, "notes_on_the_results": {"notes": ["HSE06 with spin–orbit coupling wasn't run, since so plain a metal would have no gap with it either."]}, "run_times": {"this_property": ["HSE06 single point with band energies (10 atoms, 5×5×5 k-mesh, bands at 8 k-points): 48 s on 16 vCPUs (Intel Xeon)."]}}